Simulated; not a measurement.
{"formula": "Ca2PdAl", "space_group": "R3m", "property": "relaxed structure and formation energy", "method": {"name": "r²SCAN+rVV10", "program": "dft", "known_error": "On layered crystals in our tests, it missed measured formation enthalpies by 0.08 eV per atom and volumes by 1.9% on average. Its competing phases and elements may have used any of our builds. Put on one zero, their energies agreed within 0.13 meV per atom in nine of ten, but about one magnetic run in fifty ended in another state."}, "notes": ["A learned potential took the relaxation's first steps, and DFT finished it. No distortion of lower symmetry was looked for, except any that an order of spins or orbitals brings, so the crystal may be unstable against one.", "In our tests the cohesive energies of 22 transition metals missed by 0.4 eV per atom on average, and a compound carries its elements' errors in proportion.", "The states at the Fermi level are averaged over about 0.1 eV.", "A label such as Ca1 counts that element's sites, in the structure's order."], "structure": {"cell": {"a": 4.288, "c": 21.973}, "sites": [["Ca", "3a", 0, 0, 0], ["Ca", "3a", 0, 0, 0.1803], ["Pd", "3a", 0, 0, 0.4218], ["Al", "3a", 0, 0, 0.7574]], "relaxed_in": "r²SCAN+rVV10", "before_relaxation": {"source": "a calculated one from the Alexandria database", "space_group": "R3m", "cell": {"a": 4.332, "c": 21.828}, "sites": [["Ca", "3a", 0, 0, 0], ["Ca", "3a", 0, 0, 0.18], ["Pd", "3a", 0, 0, 0.4223], ["Al", "3a", 0, 0, 0.7571]]}}, "values": {"formation_energy_eV_per_atom": -0.475, "cohesive_energy_eV_per_atom": 3.63, "band_gap_eV": 0.0, "states_at_fermi_level_per_eV_per_atom": 0.59, "unenhanced_sommerfeld_coefficient_mJ_per_K2_per_mol_of_atoms": 1.4, "density_g_per_cm3": 3.04, "volume_Å3_per_atom": 29.16, "magnetic_order": "ferrimagnetic", "kind_of_order_is_decided_in_this_method": false, "net_moment_μB_per_formula_unit": 0.04, "dimensions_of_bonding": 2, "is_polar": true, "nearest_neighbours_Å": {"Pd–Al": 2.48, "Ca–Pd": 3.15, "Ca–Al": 3.16}, "neighbours": {"Ca1": "3 Pd at 3.15 Å and 3 Al at 3.18 Å", "Ca2": "3 Al at 3.16 Å and 3 Pd at 3.19 Å", "Pd": "3 Al at 2.48 Å and 6 Ca (3 at 3.15 and 3 at 3.19 Å)", "Al": "3 Pd at 2.48 Å and 6 Ca (3 at 3.16 and 3 at 3.18 Å)"}, "shortest_distances_of_other_pairs_Å": {"Ca–Ca": 3.96}, "energy_above_hull_meV_per_atom": null}, "notes_on_the_results": {"notes": ["The energy above the hull has no value, since the competing phases weren't searched for spins that no one atom holds, which could lower them too. Nor were the elements, so the formation energy may be too low. The crystal's state without spin lies at least 90 meV per atom above the hull, by our list of measured and predicted phases in the same method, and perhaps much more.", "The strongest bonds, judged by their lengths, form layers, and the shortest contact between those is Ca–Ca at 4.18 Å.", "The formation energy is relative to fcc Ca, fcc Pd (ferromagnetic in r²SCAN+rVV10, unlike the real metal; the moments lower that metal by about 10 meV per Pd atom) and fcc Al.", "The magnetic order is undecided, since the lowest states are too close to rank with confidence. The spin density's absolute value adds up to 0.42 μB per formula unit, and the moments within atomic spheres, without their signs, to 0.06. Before it's relaxed, this state lies 1.6 meV per atom below the one without spin, and 1.5 on a finer k-mesh. DFT often gives a metal weak moments that the real one lacks, so this one's may not be real.", "The lowest antiferromagnetic state lies 0.6 meV per atom above this one, with the full k-points and before either is relaxed."]}, "run_times": {"relaxation_and_ground_state": ["The learned potential PET-MAD, first guess at the structure, which DFT may not use (4 atoms): 14 s on 4 vCPUs (AMD EPYC).", "r²SCAN+rVV10 single point, 7 runs: from 7 s (4 atoms, 256 k-points, light settings) to 75 s (8 atoms, 128 k-points, spin-polarised, light settings) on 4 vCPUs (Intel Xeon), summing to 3.8 min.", "r²SCAN+rVV10 single point, 2 runs (8 atoms, 128 k-points, spin-polarised, light settings): 25 to 65 s each on 16 vCPUs (Intel Xeon).", "r²SCAN+rVV10 relaxation (4 atoms, 392 k-points, 7 steps): 33 s on 4 vCPUs (Intel Xeon).", "r²SCAN+rVV10 relaxation (4 atoms, 2,048 k-points, 5 steps): 21 s on 16 vCPUs (Intel Xeon).", "r²SCAN+rVV10 single point, 18 runs: from 7 s (4 atoms, 200 k-points, light settings) to 6.1 min (4 atoms, 4,624 k-points, spin-polarised) on 4 vCPUs (Intel Xeon), summing to 21 min.", "r²SCAN+rVV10 single point (8 atoms, 1,024 k-points, spin-polarised): 14 min on 4 vCPUs (Intel Xeon).", "r²SCAN+rVV10 single point (8 atoms, 1,024 k-points, spin-polarised): 5.0 min on 16 vCPUs (Intel Xeon).", "r²SCAN+rVV10 relaxation (4 atoms, 2,048 k-points, spin-polarised, 6 steps): 9.2 min on 4 vCPUs (Intel Xeon).", "r²SCAN+rVV10 single point with band energies (4 atoms, 2,048 k-points, bands at 229 k-points, spin-polarised): 92 s on 4 vCPUs (Intel Xeon).", "Together these used 5.2 vCPU-hours."]}}